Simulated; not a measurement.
{"formula": "RbF", "space_group": "Fm-3m", "property": "surface energy and band edges", "of": {"face": "(2 1 0)", "termination": "half a plane of RbF, with RbF at 1.26 Å beneath it as cut"}, "method": {"name": "r²SCAN on a slab, with HSE06 for the band edges that are marked so", "program": "dft", "known_error": "In our tests on ten faces, ionisation energies were on average 0.4 eV off in HSE06 and 0.8 in r²SCAN, and up to 1.1 and 1.7 too low (MgO), and seven faces' affinities 0.3 and 0.4 eV off on average, and up to 0.9 and 1.2; the surface energy is untested."}, "notes": ["The band edges are the crystal's own, and leave out the face's states in the gap.", "The cut leaves half of one plane on each side, and a face that ends in a whole plane can have very different values.", "The cut breaks 16.9 Rb–F (2.82 Å) bonds per nm², for the two new faces together.", "The slab is bare and stoichiometric. A learned potential (PET-OMat) chose its cut and starting positions, from which r²SCAN relaxed it, with its middle held. A reconstruction may have been missed.", "The remaining notes are on the crystal's structure and ground state.", "The gap of a halide in r²SCAN is typically 25 to 35% too narrow, by our tests."], "caution": "Some of these results are doubtful; see the notes after them.", "values": {"surface_energy_J_per_m2": 0.32, "ionisation_energy_eV": 6.2, "electron_affinity_eV": -0.17, "ionisation_energy_hse06_eV": 7.23, "electron_affinity_hse06_eV": -0.41, "filled_surface_states_above_valence_top_eV": 0.45, "tensile_surface_stress_averaged_over_directions_N_per_m": 0.3, "outer_atoms_move_out_from_slab_middle_A": {"F": -0.1, "Rb": -0.03}}, "structure": {"cell": {"a": 5.635}, "sites": [["Rb", "4a", 0, 0, 0], ["F", "4b", 0.5, 0.5, 0.5]], "relaxed_in": "r²SCAN", "starting_structure": "a measured one from the Crystallography Open Database", "slab": {"atoms": 64, "thickness_A": 20.2, "surface_cell": {"a": 5.63, "b": 12.6, "gamma": 90.0}}}, "ground_state": {"method": "r²SCAN", "program": "dft", "energy_above_hull_meV_per_atom": 0, "magnetic_order": "none"}, "notes_on_the_results": {"notes": ["The slab's lowest empty level lies 0.5 eV below the crystal's conduction band. It isn't counted as a state of the face, since it is bound by under 0.7 eV, if at all, and so probably spreads into the vacuum.", "The gap is wider than any in our tests, so the band edges may be off by more than in those.", "Another cut of this face gives 0.31 J/m²."]}, "run_times": {"this_property": ["The learned potential PET-OMat, first guess at the structure, which DFT may not use (2 atoms): 7 s on 4 vCPUs (Intel Xeon).", "The learned potential PET-OMat, screening and relaxations of candidate slabs, 3 runs (at most 128 atoms): from 25 s (1 face) to 43 s (7 faces) on 16 vCPUs (AMD EPYC), summing to 1.7 min.", "r²SCAN relaxation in a fixed cell, 3 runs (cell with vacuum): from 10 s (12 atoms, 25 k-points, 3 steps) to 13 s (16 atoms, 15 k-points, 4 steps) on 4 vCPUs (AMD EPYC), summing to 35 s.", "r²SCAN relaxation in a fixed cell, 7 runs (cell with vacuum): from 12 s (32 atoms, 9 k-points, 3 steps) to 35 s (64 atoms, 6 k-points, 4 steps) on 16 vCPUs (AMD EPYC), summing to 2.4 min.", "r²SCAN single point, 16 runs: from 5 s (2 atoms, 324 k-points) to 36 s (24 atoms, 16 k-points, cell with vacuum) on 4 vCPUs (AMD EPYC), summing to 4.5 min.", "r²SCAN single point, 4 runs (cell with vacuum): from 11 s (32 atoms, 16 k-points) to 38 s (64 atoms, 8 k-points) on 16 vCPUs (AMD EPYC), summing to 99 s.", "r²SCAN single point with band energies, 5 runs (cell with vacuum): from 10 s (16 atoms, 36 k-points, bands at 23 k-points) to 66 s (64 atoms, 8 k-points, bands at 18 k-points) on 16 vCPUs (AMD EPYC), summing to 2.7 min.", "r²SCAN single point with band energies, 2 runs (2 atoms, bands at 1 k-point): 3 s (6×6×6 k-mesh) and 4 s (5×5×5 k-mesh) on 4 vCPUs (AMD EPYC).", "HSE06 single point with band energies (2 atoms, 5×5×5 k-mesh, bands at 1 k-point): 5 s on 16 vCPUs (AMD EPYC).", "HSE06 single point, 5 runs (cell with vacuum): from 14 s (12 atoms, 16 k-points) to 51 s (48 atoms, 3 k-points) on 16 vCPUs (AMD EPYC), summing to 2.8 min.", "Together these used 3.4 vCPU-hours.", "These runs were for 5 cuts of its faces together."]}}